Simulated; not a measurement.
{"formula": "Er3CuGeS7", "space_group": "P6_3", "property": "infrared spectrum", "method": {"name": "r²SCAN, from the harmonic vibrations at Γ and the Born charges", "program": "our DFT code", "known_error": "In our tests of r²SCAN on 200 measured infrared and Raman lines of 41 crystals, half of the frequencies were within 1.6% and nine in ten within 7%, soft ones worst, but no intensity was compared with a measurement; none of those tests used our PAW files with 4f in the core."}, "notes": ["By symmetry, the optical modes are 12E2, seen in Raman spectra alone; 11A + 11E1, seen in both Raman and infrared spectra; and 12B, seen in neither.", "Only a few kinds of bond are examined in naming a mode's motion, so it may also stretch others.", "The lines are at their harmonic, transverse frequencies. Stability away from Γ wasn't calculated. Intensities are areas, averaged over directions and for a mole of the formula as it's written. A relative one has the largest as 100, and is null where symmetry forbids the line. Brackets give the direction of the field that is absorbed. Only the main shares of the kinetic energy are given.", "The remaining notes are on the crystal's structure and ground state.", "Er is calculated as trivalent, with its 4f electrons held in the core, so their moment and levels are left out. Its PAW file is pslibrary's, regenerated with an added f projector that was set by agreement with VASP.", "r²SCAN puts Cu's and Ag's filled d levels too high, so such a compound's gap is typically 0.6 to 1.1 eV too narrow, and can close."], "values": {"infrared_active_lines": 22, "strongest_line_cm-1": 239, "its_intensity_km_per_mol": 1542, "total_intensity_km_per_mol": 4330, "highest_polar_longitudinal_frequency_cm-1": 433, "lines": [{"frequency_cm-1": 43, "symmetry": "A (∥ c)", "relative_intensity": 0, "raman_active": true, "kinetic_energy": "Er 87%"}, {"frequency_cm-1": 71, "symmetry": "E2", "relative_intensity": null, "raman_active": true, "kinetic_energy": "Er 87%"}, {"frequency_cm-1": 72, "symmetry": "A (∥ c)", "relative_intensity": 2, "raman_active": true, "kinetic_energy": "Cu 86%"}, {"frequency_cm-1": 75, "symmetry": "E1 (⊥ c)", "relative_intensity": 0, "raman_active": true, "kinetic_energy": "Er 92%"}, {"frequency_cm-1": 76, "symmetry": "B", "relative_intensity": null, "raman_active": false, "kinetic_energy": "Er 86%"}, {"frequency_cm-1": 81, "symmetry": "B", "relative_intensity": null, "raman_active": false, "kinetic_energy": "Cu 86%"}, {"frequency_cm-1": 85, "symmetry": "E2", "relative_intensity": null, "raman_active": true, "kinetic_energy": "Er 86%"}, {"frequency_cm-1": 87, "symmetry": "B", "relative_intensity": null, "raman_active": false, "kinetic_energy": "Er 75%"}, {"frequency_cm-1": 95, "symmetry": "E2", "relative_intensity": null, "raman_active": true, "kinetic_energy": "Er 89%"}, {"frequency_cm-1": 99, "symmetry": "E1 (⊥ c)", "relative_intensity": 3, "raman_active": true, "kinetic_energy": "Er 78%"}, {"frequency_cm-1": 111, "symmetry": "E2", "relative_intensity": null, "raman_active": true, "kinetic_energy": "Cu 43%, S 31%"}, {"frequency_cm-1": 114, "symmetry": "E1 (⊥ c)", "relative_intensity": 8, "raman_active": true, "kinetic_energy": "Ge 43%, S 29%, Er 21%"}, {"frequency_cm-1": 123, "symmetry": "B", "relative_intensity": null, "raman_active": false, "kinetic_energy": "Er 96%"}, {"frequency_cm-1": 123, "symmetry": "E1 (⊥ c)", "relative_intensity": 16, "raman_active": true, "kinetic_energy": "Cu 45%, Er 29%, S 26%"}, {"frequency_cm-1": 128, "symmetry": "E2", "relative_intensity": null, "raman_active": true, "kinetic_energy": "Ge 42%, S 29%, Cu 20%"}, {"frequency_cm-1": 134, "symmetry": "A (∥ c)", "relative_intensity": 8, "raman_active": true, "kinetic_energy": "S 34%, Er 34%, Ge 32%"}, {"frequency_cm-1": 140, "symmetry": "A (∥ c)", "relative_intensity": 1, "raman_active": true, "kinetic_energy": "Er 79%"}, {"frequency_cm-1": 161, "symmetry": "B", "relative_intensity": null, "raman_active": false, "kinetic_energy": "Ge 42%, S 35%, Er 23%"}, {"frequency_cm-1": 188, "symmetry": "A (∥ c)", "relative_intensity": 37, "raman_active": true, "kinetic_energy": "S 76%, Er 19%"}, {"frequency_cm-1": 189, "symmetry": "E1 (⊥ c)", "relative_intensity": 8, "raman_active": true, "kinetic_energy": "S 89%"}, {"frequency_cm-1": 194, "symmetry": "E2", "relative_intensity": null, "raman_active": true, "kinetic_energy": "S 94%"}, {"frequency_cm-1": 198, "symmetry": "B", "relative_intensity": null, "raman_active": false, "kinetic_energy": "S 97%"}, {"frequency_cm-1": 212, "symmetry": "A (∥ c)", "relative_intensity": 2, "raman_active": true, "kinetic_energy": "S 90%"}, {"frequency_cm-1": 213, "symmetry": "E1 (⊥ c)", "relative_intensity": 2, "raman_active": true, "kinetic_energy": "S 95%"}, {"frequency_cm-1": 220, "symmetry": "E2", "relative_intensity": null, "raman_active": true, "kinetic_energy": "S 95%"}, {"frequency_cm-1": 224, "symmetry": "E1 (⊥ c)", "relative_intensity": 24, "raman_active": true, "kinetic_energy": "S 91%"}, {"frequency_cm-1": 233, "symmetry": "E2", "relative_intensity": null, "raman_active": true, "kinetic_energy": "S 96%"}, {"frequency_cm-1": 237, "symmetry": "A (∥ c)", "relative_intensity": 11, "raman_active": true, "kinetic_energy": "S 88%"}, {"frequency_cm-1": 239, "symmetry": "E1 (⊥ c)", "relative_intensity": 100, "raman_active": true, "kinetic_energy": "S 84%"}, {"frequency_cm-1": 245, "symmetry": "B", "relative_intensity": null, "raman_active": false, "kinetic_energy": "S 93%"}, {"frequency_cm-1": 253, "symmetry": "A (∥ c)", "relative_intensity": 10, "raman_active": true, "kinetic_energy": "S 84%, Ge 15%"}, {"frequency_cm-1": 254, "symmetry": "E2", "relative_intensity": null, "raman_active": true, "kinetic_energy": "S 91%"}, {"frequency_cm-1": 256, "symmetry": "B", "relative_intensity": null, "raman_active": false, "kinetic_energy": "S 94%"}, {"frequency_cm-1": 282, "symmetry": "E2", "relative_intensity": null, "raman_active": true, "kinetic_energy": "S 94%"}, {"frequency_cm-1": 283, "symmetry": "B", "relative_intensity": null, "raman_active": false, "kinetic_energy": "S 93%"}, {"frequency_cm-1": 295, "symmetry": "E1 (⊥ c)", "relative_intensity": 3, "raman_active": true, "kinetic_energy": "S 98%"}, {"frequency_cm-1": 321, "symmetry": "B", "relative_intensity": null, "raman_active": false, "kinetic_energy": "S 100%", "motion": "stretches Cu–S"}, {"frequency_cm-1": 332, "symmetry": "A (∥ c)", "relative_intensity": 3, "raman_active": true, "kinetic_energy": "S 99%", "motion": "stretches Cu–S"}, {"frequency_cm-1": 340, "symmetry": "E2", "relative_intensity": null, "raman_active": true, "kinetic_energy": "S 75%, Cu 24%", "motion": "stretches Cu–S"}, {"frequency_cm-1": 342, "symmetry": "E1 (⊥ c)", "relative_intensity": 2, "raman_active": true, "kinetic_energy": "S 74%, Cu 25%", "motion": "stretches Cu–S"}, {"frequency_cm-1": 369, "symmetry": "A (∥ c)", "relative_intensity": 2, "raman_active": true, "kinetic_energy": "S 100%", "motion": "stretches Ge–S"}, {"frequency_cm-1": 372, "symmetry": "B", "relative_intensity": null, "raman_active": false, "kinetic_energy": "S 100%", "motion": "stretches Ge–S"}, {"frequency_cm-1": 390, "symmetry": "E1 (⊥ c)", "relative_intensity": 24, "raman_active": true, "kinetic_energy": "S 73%, Ge 26%", "motion": "stretches Ge–S"}, {"frequency_cm-1": 401, "symmetry": "E2", "relative_intensity": null, "raman_active": true, "kinetic_energy": "S 71%, Ge 28%", "motion": "stretches Ge–S"}, {"frequency_cm-1": 422, "symmetry": "B", "relative_intensity": null, "raman_active": false, "kinetic_energy": "S 71%, Ge 29%", "motion": "stretches Ge–S"}, {"frequency_cm-1": 422, "symmetry": "A (∥ c)", "relative_intensity": 14, "raman_active": true, "kinetic_energy": "S 73%, Ge 27%", "motion": "stretches Ge–S"}]}, "structure": {"cell": {"a": 9.706, "c": 5.886}, "sites": [["Er", "6c", 0.1407, 0.3593, 0], ["Cu", "2a", 0, 0, 0.086], ["Ge", "2b", "1/3", "2/3", 0.4199], ["S", "2b", "1/3", "2/3", 0.7938], ["S", "6c", 0.0961, 0.5735, 0.2586], ["S", "6c", 0.1068, 0.2609, 0.5589]], "relaxed_in": "r²SCAN", "starting_structure": "a calculated one from the Materials Project"}, "ground_state": {"method": "r²SCAN", "program": "our DFT code", "energy_above_hull_meV_per_atom": 0, "magnetic_order_without_4f_moments": "none"}, "notes_on_the_results": {"notes": ["The Born charges, as means over directions and each element's atoms, are 3.98 for Er, 0.26 for Cu, 2.95 for Ge and −2.16 for S. A line's dipole needn't follow from the mean Born charges, since their principal values run from 3.27 to 4.84 for Er and from −2.81 to −1.49 for S."]}, "run_times": {"this_property": ["Our DFT code, r²SCAN DFPT Γ-point phonons, permittivity and Born charges with their ground state (24 atoms, 45 k-points, 288-point k-mesh for the field's response in a reduced basis): 34 min on 16 vCPUs (Intel Xeon)."]}}